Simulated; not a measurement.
{"formula": "Sr3Ga2TaO9", "space_group": "P-3m1", "property": "magnetic ground state among collinear orders", "method": {"name": "r²SCAN", "program": "dft", "known_error": "On oxides and halides that come out as metals without a U in our tests, it told rightly whether a magnet has a net moment or is an antiferromagnet in 25 of 44, and gave moments to 32 of 38 that have no magnetic order. Its competing phases and elements may have used any of our builds. Put on one zero, their energies agreed within 0.13 meV per atom in nine of ten, but about one magnetic run in fifty ended in another state."}, "notes": ["The moments are spins alone, and a site's is that within a sphere whose radius is about 0.4 of its atom's shortest bond.", "A label such as O1 counts that element's sites, in the structure's order.", "The values with spin–orbit coupling rest on a further run, with no atom moved and the spins started along c. All the others leave it out.", "r²SCAN can give a metal moments that are too large, or that the real one lacks, and can choose the wrong order."], "caution": "Some of these results are doubtful; see the notes after them.", "structure": {"cell": {"a": 5.543, "c": 6.869}, "sites": [["Sr", "1a", 0, 0, 0], ["Sr", "2d", "1/3", "2/3", 0.3215], ["Ga", "2d", "1/3", "2/3", 0.8322], ["Ta", "1b", 0, 0, 0.5], ["O", "3e", 0.5, 0, 0], ["O", "6i", 0.1669, 0.8331, 0.6666]], "relaxed_in": "r²SCAN", "starting_structure": "a calculated one from the Alexandria database"}, "values": {"magnetic_order": "antiferromagnetic", "kind_of_order_is_decided_in_this_method": false, "net_moment_μB_per_formula_unit": 0.0, "site_moments_μB": {"O1": [0.26, -0.26]}, "with_spin_orbit": {"sizes_of_spin_moments_μB": {"O": {"from": 0.02, "to": 0.26}}}, "without_it_on_the_same_k_points": {"sizes_of_spin_moments_μB": {"O": {"from": 0.02, "to": 0.26}}}, "list_of_orders": [{"order": "parallel spins", "energy_meV_per_magnetic_atom": 0}, {"order": "the ground state's order (spins opposed in all of the O1–O1 pairs at 6.87 Å)", "energy_meV_per_magnetic_atom": 2.2}, {"order": "no moments", "energy_meV_per_magnetic_atom": 27}]}, "ground_state": {"method": "r²SCAN", "program": "dft", "energy_above_hull_meV_per_atom": 57}, "notes_on_the_results": {"notes": ["By their coarse meshes of k-points, the list's energies can be several meV off.", "The magnetic order is undecided, since the lowest states are too close to rank with confidence. One of them has a net moment of 1.0 μB per formula unit, and the values are for another. Spins are parallel out to 5.54 Å, and opposed in all of the O1–O1 pairs at 6.87 Å and in none at 7.33 Å. The spins form alternating (001) layers, 6.9 Å apart.", "This is the lowest state found from seven collinear starts. The list's distances and energies, per magnetic atom, are from rougher runs with fewer k-points, on the structure relaxed from parallel spins. With the full k-points, and relaxed only where that promised a gain, this state lies 0.7 meV per magnetic atom below parallel spins. Relaxing this order promised next to no gain, so its structure is the one to which the parallel start relaxed. The atoms that count as magnetic here are 1/3 of the O.", "The ground state's Fermi level lies about 0.2 eV below a gap of about 4.4 eV, with 2 holes between them for every 30 atoms. The crystal's carriers and moments are those of holes in its anions' p bands. A functional without exact exchange spreads such holes too far, and so can a hybrid on the same symmetric structure. A real crystal would probably trap them, on single anions or in bonds between two, and not be a magnetic metal."]}}